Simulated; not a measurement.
{"material": "amorphous Al₃₂Zr₂₉Hf₂₇Ti₁₂ oxide", "family": "amorphous high-κ oxides", "design": {"base": "Al", "second": "Hf", "second_percent": 27, "third": "Zr", "third_percent": 29, "fourth": "Ti", "fourth_percent": 12, "nitrogen": 0}, "nominal_atomic_percent": {"Al": 11.27, "Hf": 9.51, "O": 64.79, "Ti": 4.23, "Zr": 10.21}, "method": "One cell of this glass, which learned potentials quenched from the melt and DFT then relaxed. One cell's values scatter about the glass's. Springs kept the hot anions from pairing. So fast a quench leaves more disorder than a real glass has, and the composition may really crystallise or unmix. VASP then calculated the cells in r²SCAN+rVV10 at one k-point, without spin. A cell counts as relaxed if no force is over 0.15 eV/Å. A learned potential proposes how the ions follow a strain or a field, and directions in which it slides are pinned. That can leave one cell's modulus a fifth too high. The moduli are Voigt's averages, an upper bound. Neighbours are counted within 1.32 times the cation's usual distance to its three nearest anions, and their means are over the cations. The mean bond length averages each kind of bond's median. The formation energy is from the elements' crystals and molecules, whose runs had their own cutoff and k-meshes, with no correction. The electrons' responses are plain r²SCAN's. The spectrum is of independent electrons on a finer mesh, with the empty bands raised by HSE06's shift. Tauc's line is fitted where α is 30,000 to 200,000 per cm, and no gap is given where it ends well below the cells' lowest transitions. The index is at 633 nm, from ε∞ in a finite field, with that spectrum's dispersion.", "check_against_measurements": {"summary": "Against measurements on dense films and bulk glasses of oxides and oxynitrides, this method's mean error, and its root-mean-square error in a change, were: density 1% low and 5% (45 cases); Young's modulus 18% low and 21% (29 cases); index 1% high and 3% (34 cases); dielectric constant κ 3% low and 37% (76 cases); Tauc gap 13% low and 23% (31 cases, and 1 with no value). Over amorphous materials of all sorts, they were 1% high and 2% for 50 bond lengths, and 1% high and 13% for 53 coordination numbers. No formation energy or thermal conductivity was compared.", "properties": {"density": {"bar": "met", "least_change_taken_as_resolved": "12%"}, "Young's modulus": {"bar": "missed, with an error in a change of 21% (23% among films), against a bar of 11% and 64% for predicting no change", "least_change_taken_as_resolved": "26%"}, "refractive index": {"bar": "missed, with an error in a change of 4.1% among films, against a bar of 3.5% and 19% for predicting no change", "least_change_taken_as_resolved": "7%"}, "dielectric constant κ": {"bar": "missed, with an error in a change of 37% (45% among films), against a bar of 15% and 90% for predicting no change", "least_change_taken_as_resolved": "57%"}, "Tauc gap": {"bar": "missed, with an error in a change of 23%, against a bar of 9% and 39% for predicting no change", "least_change_taken_as_resolved": "26%"}, "mean bond length": {"bar": "missed, with an error in a change of 2.7% among films, against a bar of 2% and 22% for predicting no change", "least_change_taken_as_resolved": "4%"}, "mean coordination number": {"bar": "missed, with an error in a change of 13% (15% among films), against a bar of 10% and 69% for predicting no change", "least_change_taken_as_resolved": "17%"}}}, "atoms_in_the_cell": {"Al": 12, "Hf": 9, "O": 64, "Ti": 4, "Zr": 10}, "density_g_per_cm3": 5.711, "youngs_modulus_gpa": 148.041, "mean_coordination": 5.657, "mean_bond_length_angstrom": 2.016, "formation_energy_ev_per_atom": -3.494, "static_dielectric_constant": 15.42, "refractive_index": 2.014, "tauc_gap_ev": 4.605, "bulk_modulus_gpa": 122.626, "shear_modulus_gpa": 56.992, "electronic_dielectric_constant": 3.934, "hse06_gap_between_levels_at_gamma_ev": 4.524, "failures": [], "structure_from_the_learned_potential": {"cubic_cell_side_angstrom": 10.556, "positions_angstrom": {"Al": [[7.855, 8.866, 10.107], [5.096, 9.133, 4.612], [5.217, 2.256, 6.198], [5.934, 5.06, 7.28], [5.543, 8.361, 7.87], [7.069, 7.583, 5.619], [9.816, 7.213, 5.411], [7.552, 2.838, 8.059], [8.842, 1.994, 3.59], [2.421, 8.462, 4.665], [9.776, 0.494, 8.815], [8.612, 4.557, 5.585]], "Hf": [[0.286, 7.464, 2.72], [2.644, 1.268, 4.341], [7.691, 9.093, 2.918], [4.725, 6.547, 3.163], [2.582, 10.542, 7.436], [3.014, 9.662, 1.813], [8.478, 2.68, 0.588], [1.006, 5.087, 10.407], [5.634, 4.011, 0.081]], "O": [[5.987, 10.221, 3.413], [8.564, 8.632, 5.155], [9.024, 0.049, 3.335], [7.384, 9.632, 1.079], [2.484, 5.741, 6.52], [7.341, 4.363, 1.499], [1.432, 3.28, 0.955], [1.983, 3.083, 3.7], [3.579, 1.221, 2.484], [3.155, 5.279, 3.589], [2.539, 5.931, 9.077], [5.907, 2.387, 4.593], [4.462, 8.075, 1.738], [4.529, 10.493, 0.512], [6.19, 6.776, 7.055], [7.446, 1.968, 2.415], [3.525, 1.428, 8.7], [3.452, 9.869, 4.097], [2.428, 8.702, 6.431], [1.4, 3.619, 8.894], [10.265, 4.159, 6.057], [5.051, 4.766, 8.809], [6.341, 7.804, 3.927], [5.125, 3.201, 2.107], [9.599, 4.303, 0.055], [0.252, 6.085, 4.304], [2.157, 8.066, 2.911], [9.465, 9.42, 9.549], [0.489, 8.507, 4.69], [5.024, 5.684, 1.112], [2.566, 5.594, 1.015], [6.389, 1.773, 0.091], [2.385, 8.327, 0.356], [8.324, 3.683, 4.091], [1.516, 9.21, 8.674], [8.709, 7.333, 2.586], [7.356, 3.696, 9.558], [10.48, 7.055, 6.986], [9.659, 1.164, 10.536], [1.187, 0.268, 3.174], [8.308, 6.253, 5.469], [10.441, 9.083, 1.472], [7.418, 4.123, 6.853], [5.967, 5.206, 3.978], [1.581, 0.288, 0.617], [2.053, 3.158, 6.373], [6.186, 1.767, 7.662], [4.735, 7.513, 9.323], [4.01, 7.6, 4.699], [5.978, 9.004, 6.149], [1.321, 0.608, 5.835], [6.675, 9.418, 8.906], [9.919, 2.204, 2.203], [9.634, 1.719, 5.156], [0.969, 1.093, 8.454], [3.873, 1.127, 5.987], [3.763, 3.171, 0.008], [0.369, 7.026, 9.661], [9.133, 2.148, 8.162], [7.878, 7.127, 10.315], [9.647, 10.473, 7.125], [4.714, 3.945, 6.527], [4.321, 9.7, 8.046], [0.059, 5.998, 1.482]], "Ti": [[0.02, 0.489, 1.791], [3.851, 7.021, 0.19], [6.523, 3.635, 3.417], [0.607, 8.709, 10.202]], "Zr": [[3.116, 4.335, 7.884], [1.626, 4.7, 4.98], [8.583, 5.898, 1.029], [9.972, 10.213, 5.265], [5.589, 1.075, 1.944], [5.34, 0.457, 9.24], [1.624, 7.313, 7.756], [0.191, 2.306, 6.799], [2.067, 1.994, 10.057], [3.066, 3.857, 2.02]]}}, "structure_relaxed_by_dft": {"cubic_cell_side_angstrom": 10.567, "positions_angstrom": {"Al": [[7.858, 8.88, 10.121], [5.092, 9.141, 4.616], [5.218, 2.249, 6.205], [5.939, 5.064, 7.289], [5.548, 8.376, 7.873], [7.075, 7.586, 5.619], [9.828, 7.227, 5.412], [7.563, 2.842, 8.063], [8.851, 1.998, 3.592], [2.421, 8.465, 4.677], [9.792, 0.489, 8.815], [8.622, 4.563, 5.592]], "Hf": [[0.301, 7.472, 2.721], [2.65, 1.267, 4.345], [7.698, 9.103, 2.933], [4.724, 6.554, 3.168], [2.58, 10.551, 7.44], [3.045, 9.671, 1.818], [8.492, 2.676, 0.592], [0.992, 5.086, 10.421], [5.648, 4.002, 0.075]], "O": [[5.988, 10.222, 3.418], [8.57, 8.641, 5.144], [9.022, 0.057, 3.338], [7.401, 9.65, 1.086], [2.482, 5.747, 6.531], [7.338, 4.358, 1.496], [1.438, 3.295, 0.959], [2.029, 3.091, 3.701], [3.596, 1.19, 2.498], [3.149, 5.303, 3.591], [2.55, 5.929, 9.098], [5.905, 2.382, 4.596], [4.461, 8.073, 1.735], [4.545, 10.499, 0.516], [6.197, 6.781, 7.059], [7.457, 1.968, 2.419], [3.522, 1.426, 8.714], [3.445, 9.878, 4.117], [2.431, 8.708, 6.443], [1.396, 3.625, 8.904], [10.275, 4.159, 6.06], [5.059, 4.766, 8.821], [6.345, 7.799, 3.921], [5.129, 3.188, 2.106], [9.605, 4.309, 0.067], [0.264, 6.099, 4.306], [2.165, 8.087, 2.913], [9.467, 9.432, 9.556], [0.493, 8.517, 4.69], [4.987, 5.662, 1.134], [2.54, 5.622, 1.022], [6.397, 1.785, 0.091], [2.388, 8.341, 0.355], [8.326, 3.684, 4.094], [1.51, 9.22, 8.684], [8.732, 7.356, 2.584], [7.378, 3.693, 9.568], [10.494, 7.073, 6.991], [9.692, 1.173, 10.536], [1.17, 0.29, 3.203], [8.321, 6.259, 5.461], [10.471, 9.1, 1.469], [7.424, 4.129, 6.857], [5.967, 5.203, 3.989], [1.604, 0.306, 0.644], [2.057, 3.162, 6.38], [6.19, 1.775, 7.671], [4.732, 7.523, 9.325], [4.013, 7.611, 4.704], [5.978, 9.006, 6.151], [1.325, 0.613, 5.843], [6.676, 9.429, 8.919], [9.928, 2.207, 2.205], [9.644, 1.725, 5.156], [0.972, 1.093, 8.461], [3.872, 1.123, 6.002], [3.761, 3.18, 0.001], [0.375, 7.03, 9.667], [9.138, 2.136, 8.161], [7.884, 7.143, 10.337], [9.675, 10.48, 7.121], [4.717, 3.94, 6.541], [4.32, 9.709, 8.063], [0.052, 6.008, 1.48]], "Ti": [[0.036, 0.492, 1.79], [3.837, 7.017, 0.175], [6.521, 3.638, 3.421], [0.604, 8.712, 10.209]], "Zr": [[3.119, 4.331, 7.896], [1.635, 4.707, 4.984], [8.585, 5.907, 1.044], [9.987, 10.233, 5.254], [5.605, 1.068, 1.948], [5.338, 0.464, 9.246], [1.626, 7.319, 7.77], [0.192, 2.308, 6.803], [2.061, 2.003, 10.067], [3.079, 3.888, 2.007]]}}, "run_times": ["melt and quench on the learned potential PET-MAD-S 1.6 (with VASP's single points, to correct its pressure), 6 runs (97 to 102 atoms): 4,046 to 10,409 s each on 4 vCPUs (AMD EPYC, Intel Xeon).", "r²SCAN+rVV10 relaxation in VASP, 6 runs (97 to 102 atoms): 476 to 1,101 s each on 16 vCPUs (AMD EPYC).", "r²SCAN response to a field in VASP, 4 runs (97 to 102 atoms): 1,205 to 2,004 s each on 16 vCPUs (AMD EPYC, Intel Xeon).", "r²SCAN+rVV10 force constants in VASP, 4 runs (97 to 102 atoms): 676 to 791 s each on 16 vCPUs (AMD EPYC, Intel Xeon).", "r²SCAN+rVV10 elastic constants in VASP, 6 runs (97 to 102 atoms): 1,057 to 2,241 s each on 16 vCPUs (AMD EPYC, Intel Xeon).", "HSE06 levels in VASP, 4 runs (97 to 102 atoms): 208 to 320 s each on 16 vCPUs (AMD EPYC).", "r²SCAN optical spectrum in VASP, 4 runs (97 to 102 atoms): 683 to 1,201 s each on 16 vCPUs (AMD EPYC, Intel Xeon)."]}